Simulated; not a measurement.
{"material": "amorphous SiO₂/largely crystalline HfO₂ with an oxide layer of 50% Al and 50% Dy", "family": "dipole layers between amorphous silica and largely crystalline hafnia", "design": {"dopant": "Al", "codopant": "Dy", "share": 50}, "added_cations_1e14_per_cm2": {"Al": 3.63, "Dy": 3.63}, "method": "Learned potentials made this structure. NEP89 quenched the two films, and PET-MAD relaxed them, and then, with every mass set to 25 u, melted the middle of the stack at 5000 K, held it at 3200 K for 4.5 ps, cooled it to 1400 K in 9 ps and then to 100 K, and relaxed it. r²SCAN in our DFT code at 500 eV (PAW, Γ point, dipole correction) then relaxed it for up to 12 steps, towards 0.12 eV/Å. Atoms tagged 0 stayed where the potentials put them, and those tagged 2 moved as one body. The undoped stacks' and crystalline oxides' values were calculated beforehand in our DFT code, with the same PAW files. A threshold shift is the vacuum step of a blank, which is the same stack with a layer of HfO₂, less this stack's. The learned potential is poor for open 4f shells, so it melted Y in place of Dy, and only the DFT relaxation tells the two apart. There Dy is trivalent, with its 4f electrons held in the core, so their levels are left out of the gap.", "check_against_measurements": "This method missed its check: for six elements, differences between mean shifts were 0.32 V off, where 0.25 was allowed and predicting no change gives 0.44. That supports a large change's direction, and not its size. The other quantities are unchecked. Measured with Al alone, in other stacks: +40 mV for each 10¹⁴/cm² (Suarez-Segovia et al., IEEE Electron Device Letters), and +0.12 V for 0.56 nm of its oxide (Zheng et al., IEEE Transactions on Electron Devices, 2022). Measured with Dy alone, in other stacks: about −0.25 V from a 1 nm cap, of which an unknown share reached the interface (Van Elshocht et al., Journal of Vacuum Science and Technology B 27, 209, 2009).", "limits": "There is no silicon channel, gate metal or fixed charge, and the layer was put at the interface by hand. The potentials have no explicit long-range electrostatics. PET-MAD's energies favour large dipoles more than r²SCAN's do, so it probably exaggerates differences between layers. The slab's free faces can set its gap. The melt's height is fixed by an assumed volume for each oxide, which the added thickness mostly repeats.", "note": "This is one small glass. Its step scatters from glass to glass by 0.6 to 1.2 V, depending on the layer, so only the mean of many is a prediction. A state's shares are as our DFT code divides it among the atoms, and another division would give other shares.", "caution": "Some of these results are doubtful; see the notes after them.", "zero_of_the_shifts": "The blank only adds HfO₂ to HfO₂, which should shift nothing, yet its vacuum step lies 0.26 ± 0.05 V from that of the stack with no layer, for an unknown cause. So the zero of these shifts is unsure by about that much, and those from the blank were mostly more negative than the measured ones. This layer's mean shift is negative from the blank and positive from the stack with no layer, so the calculation doesn't show which way it moves a threshold.", "threshold_shift_of_all_cells_V": {"mean": -0.203, "standard_error": 0.077, "cells": 127, "mean_from_the_stack_with_no_layer": 0.067}, "r2SCAN": {"vacuum_step_hafnia_less_silica_eV": -0.55, "slab_gap_eV": 3.851, "highest_filled_state_shares": {"O": 0.94, "Si": 0.0, "Hf": 0.04, "Dy": 0.0, "Al": 0.01}, "lowest_empty_state_shares": {"O": 0.5, "Si": 0.06, "Hf": 0.43, "Dy": 0.01, "Al": 0.01}, "threshold_shift_V": -0.541, "largest_force_left_eV_per_angstrom": 0.083, "dopants": {"Al": {"effective_coordination_number": 4.31, "oxygen_bond_angstrom": 1.811, "share_of_its_oxygens_on_Si": 0.24, "share_of_its_oxygens_on_Hf": 0.65}, "Dy": {"effective_coordination_number": 4.97, "oxygen_bond_angstrom": 2.254, "share_of_its_oxygens_on_Si": 0.17, "share_of_its_oxygens_on_Hf": 0.78}}, "Si_O_Si_bridges": 43, "oxygens_on_one_Si": 9, "O_O_bonds": 0}, "structure_from_the_learned_potentials": {"cell_angstrom": [10.5, 10.5, 29.0], "elements": "O O O Si O O Si Si O O O O O O Si O O Si Si O O O Si O O Si Si Si Si O O O Si Si O O O O O O O O O Si O Si O O O O O O Si Si Si O Si O Si O Si O O Si O Si Si O O O O O O O Hf Hf O O O Hf O O O Hf O Hf Hf O O O O Hf O Hf O O Hf O Hf O Hf O O Hf O Hf O O O O O O Hf O O O O Hf Hf Hf O O O O O Hf O Hf O O O Hf Hf Hf O O Hf O Hf O O O O O Dy O O O O O Dy O O Dy Al Al Dy O Al Al O O O O", "tags": "01010100010011000111100111110000001010000111001100110011100000001111001121211112211112222111111121111222212212222111221122211112121121122122112111111111111111111111", "positions_angstrom": [[1.491, 1.993, 8.93], [2.377, 4.148, 10.495], [9.067, 2.102, 5.424], [4.748, 8.958, 11.797], [9.126, 8.83, 7.582], [2.915, 6.191, 12.027], [10.117, 4.784, 8.306], [3.852, 3.66, 6.593], [1.049, 8.034, 7.648], [3.244, 8.711, 12.38], [8.272, 7.332, 5.581], [5.706, 0.946, 8.151], [7.512, 2.036, 9.98], [0.619, 10.111, 8.845], [5.2, 6.271, 7.207], [8.322, 10.027, 5.386], [3.523, 3.583, 8.153], [0.895, 0.769, 9.878], [2.449, 4.658, 12.055], [0.817, 4.599, 12.443], [8.67, 8.938, 12.176], [2.605, 4.09, 5.68], [10.39, 8.672, 8.584], [1.917, 0.494, 11.104], [9.084, 5.955, 11.962], [8.555, 1.897, 11.23], [8.793, 9.52, 10.725], [9.968, 4.741, 11.473], [1.323, 4.971, 6.055], [8.034, 4.657, 5.778], [4.728, 7.453, 6.202], [4.507, 6.543, 8.655], [7.152, 0.854, 8.902], [3.943, 8.838, 6.497], [2.396, 7.756, 10.067], [4.949, 4.838, 6.503], [10.252, 4.88, 9.88], [9.481, 3.463, 7.602], [6.614, 1.457, 5.705], [8.233, 0.871, 7.683], [0.058, 4.29, 5.316], [4.954, 8.233, 10.378], [4.803, 4.488, 16.009], [3.819, 7.85, 9.291], [1.112, 4.947, 7.683], [1.286, 8.006, 6.036], [9.308, 3.259, 11.541], [3.766, 2.099, 10.423], [4.82, 10.1, 6.071], [6.773, 6.34, 7.468], [9.837, 10.05, 15.357], [9.693, 8.364, 9.99], [9.26, 3.594, 5.984], [5.319, 1.043, 6.56], [2.784, 2.984, 9.456], [0.779, 7.849, 12.213], [3.448, 0.986, 11.572], [9.29, 6.03, 7.666], [9.034, 8.709, 5.957], [0.013, 8.662, 5.308], [8.076, 6.075, 6.585], [2.578, 8.879, 5.647], [1.52, 6.485, 5.558], [8.101, 0.973, 6.06], [5.806, 8.422, 12.867], [2.243, 7.62, 11.704], [5.705, 8.371, 14.501], [9.744, 0.696, 10.68], [3.565, 8.89, 8.076], [4.25, 2.17, 6.164], [4.751, 0.03, 11.416], [7.938, 1.373, 12.598], [6.626, 5.514, 22.986], [8.778, 10.088, 18.379], [3.914, 5.751, 23.086], [2.603, 8.993, 18.821], [9.118, 7.958, 16.72], [0.644, 8.907, 18.39], [10.227, 1.789, 17.194], [4.03, 1.848, 23.125], [7.938, 0.399, 23.128], [7.349, 3.475, 14.551], [3.297, 0.222, 17.69], [6.27, 8.874, 19.1], [7.518, 10.021, 9.846], [6.695, 7.441, 22.3], [1.132, 3.707, 21.517], [4.992, 7.464, 23.519], [10.212, 3.631, 23.105], [4.856, 1.584, 15.734], [2.132, 6.051, 15.009], [8.449, 3.185, 16.776], [10.202, 6.335, 18.555], [8.155, 9.862, 16.314], [8.149, 1.406, 20.702], [7.826, 7.5, 18.907], [9.288, 9.222, 22.921], [1.991, 7.095, 20.01], [2.112, 2.329, 17.967], [5.374, 6.895, 15.113], [5.447, 4.26, 17.982], [7.754, 8.199, 23.692], [8.041, 6.324, 21.155], [8.904, 5.251, 22.68], [5.421, 2.098, 21.692], [9.614, 1.357, 19.161], [2.444, 2.258, 22.044], [4.624, 5.538, 21.271], [7.953, 1.31, 15.731], [2.06, 5.164, 22.523], [2.709, 0.14, 23.285], [8.213, 9.155, 21.211], [6.116, 4.02, 21.538], [6.586, 2.576, 17.609], [2.928, 9.652, 20.834], [1.749, 3.88, 19.592], [9.987, 6.911, 23.166], [3.903, 9.078, 22.755], [3.7, 6.25, 16.126], [5.239, 1.033, 17.738], [4.361, 3.798, 23.6], [5.222, 0.159, 23.246], [7.749, 3.438, 22.584], [6.267, 9.806, 17.292], [9.718, 7.124, 14.334], [8.503, 5.479, 19.271], [10.161, 2.211, 14.456], [9.115, 1.943, 22.462], [6.616, 4.45, 19.709], [10.436, 0.493, 23.073], [1.67, 10.023, 15.277], [3.358, 0.438, 15.021], [6.558, 0.258, 21.62], [1.752, 5.691, 18.56], [4.074, 2.707, 18.363], [2.607, 7.491, 22.981], [1.417, 0.362, 21.552], [7.42, 5.095, 17.388], [1.024, 6.969, 21.774], [5.528, 8.912, 21.352], [0.026, 2.002, 21.005], [10.228, 5.232, 21.035], [0.566, 8.938, 21.888], [5.888, 0.311, 19.605], [0.998, 4.072, 15.02], [9.535, 4.616, 15.86], [3.446, 1.274, 13.173], [2.349, 7.401, 17.245], [4.514, 8.24, 18.742], [3.862, 5.541, 18.116], [8.113, 6.362, 15.545], [3.3, 3.912, 13.177], [7.221, 8.606, 15.0], [5.152, 3.225, 14.356], [9.509, 8.234, 18.432], [9.634, 7.492, 12.645], [0.652, 8.136, 15.699], [4.53, 9.355, 14.959], [8.405, 2.067, 14.16], [0.394, 0.957, 15.573], [1.675, 4.201, 17.112], [1.222, 0.943, 19.322], [9.056, 3.392, 18.767], [1.978, 1.961, 15.864]]}, "structure_after_r2SCAN": {"cell_angstrom": [10.5, 10.5, 29.0], "elements": "O O O Si O O Si Si O O O O O O Si O O Si Si O O O Si O O Si Si Si Si O O O Si Si O O O O O O O O O Si O Si O O O O O O Si Si Si O Si O Si O Si O O Si O Si Si O O O O O O O Hf Hf O O O Hf O O O Hf O Hf Hf O O O O Hf O Hf O O Hf O Hf O Hf O O Hf O Hf O O O O O O Hf O O O O Hf Hf Hf O O O O O Hf O Hf O O O Hf Hf Hf O O Hf O Hf O O O O O Dy O O O O O Dy O O Dy Al Al Dy O Al Al O O O O", "tags": "01010100010011000111100111110000001010000111001100110011100000001111001121211112211112222111111121111222212212222111221122211112121121122122112111111111111111111111", "positions_angstrom": [[1.491, 1.993, 8.93], [2.271, 4.195, 10.437], [9.067, 2.102, 5.424], [4.581, 9.002, 11.79], [9.126, 8.83, 7.582], [2.812, 6.228, 11.978], [10.117, 4.784, 8.306], [3.852, 3.66, 6.593], [1.049, 8.034, 7.648], [3.052, 8.768, 12.297], [8.272, 7.332, 5.581], [5.706, 0.946, 8.151], [7.475, 2.07, 9.929], [0.6, 10.121, 8.85], [5.2, 6.271, 7.207], [8.322, 10.027, 5.386], [3.523, 3.583, 8.153], [0.846, 0.795, 9.874], [2.304, 4.71, 11.999], [0.68, 4.669, 12.395], [8.566, 8.965, 12.145], [2.605, 4.09, 5.68], [10.39, 8.672, 8.584], [1.831, 0.552, 11.124], [8.914, 5.972, 11.914], [8.474, 1.923, 11.208], [8.749, 9.534, 10.702], [9.834, 4.782, 11.442], [1.323, 4.971, 6.055], [8.034, 4.657, 5.778], [4.728, 7.453, 6.202], [4.507, 6.543, 8.655], [7.152, 0.854, 8.902], [3.943, 8.838, 6.497], [2.306, 7.734, 10.003], [4.949, 4.838, 6.503], [10.197, 4.916, 9.87], [9.481, 3.463, 7.602], [6.614, 1.457, 5.705], [8.233, 0.871, 7.683], [0.058, 4.29, 5.316], [4.849, 8.269, 10.387], [4.435, 4.595, 15.93], [3.763, 7.833, 9.283], [1.112, 4.947, 7.683], [1.286, 8.006, 6.036], [9.213, 3.289, 11.5], [3.706, 2.158, 10.461], [4.82, 10.1, 6.071], [6.773, 6.34, 7.468], [9.491, 10.226, 15.3], [9.655, 8.384, 9.972], [9.26, 3.594, 5.984], [5.319, 1.043, 6.56], [2.749, 3.013, 9.456], [0.627, 7.799, 12.135], [3.349, 1.054, 11.612], [9.29, 6.03, 7.666], [9.034, 8.709, 5.957], [0.013, 8.662, 5.308], [8.076, 6.075, 6.585], [2.578, 8.879, 5.647], [1.52, 6.485, 5.558], [8.101, 0.973, 6.06], [5.576, 8.426, 12.888], [2.102, 7.631, 11.645], [5.394, 8.472, 14.512], [9.674, 0.712, 10.662], [3.565, 8.89, 8.076], [4.25, 2.17, 6.164], [4.634, 0.077, 11.449], [7.78, 1.409, 12.532], [6.168, 5.706, 22.891], [8.44, 10.257, 18.309], [3.456, 5.943, 22.991], [2.235, 9.138, 18.738], [8.773, 8.133, 16.638], [0.294, 9.068, 18.214], [9.846, 1.99, 17.1], [3.573, 2.04, 23.03], [7.48, 0.591, 23.033], [7.06, 3.604, 14.415], [2.937, 0.354, 17.533], [5.903, 9.038, 19.013], [7.476, 10.023, 9.822], [6.238, 7.633, 22.204], [0.674, 3.899, 21.421], [4.534, 7.656, 23.424], [9.754, 3.823, 23.01], [4.547, 1.71, 15.711], [1.829, 6.173, 14.884], [8.086, 3.357, 16.688], [9.822, 6.529, 18.489], [7.816, 10.051, 16.271], [7.718, 1.595, 20.606], [7.456, 7.678, 18.79], [8.83, 9.413, 22.826], [1.584, 7.286, 19.93], [1.724, 2.527, 17.893], [5.096, 7.006, 15.147], [5.084, 4.414, 17.892], [7.297, 8.391, 23.597], [7.583, 6.516, 21.06], [8.446, 5.443, 22.584], [4.963, 2.29, 21.597], [9.208, 1.564, 19.08], [1.987, 2.449, 21.948], [4.166, 5.73, 21.176], [7.609, 1.482, 15.649], [1.602, 5.355, 22.428], [2.251, 0.332, 23.19], [7.755, 9.346, 21.115], [5.658, 4.211, 21.442], [6.232, 2.728, 17.546], [2.474, 9.845, 20.726], [1.333, 4.065, 19.505], [9.529, 7.103, 23.07], [3.446, 9.27, 22.66], [3.353, 6.353, 16.044], [4.872, 1.209, 17.704], [3.903, 3.99, 23.505], [4.764, 0.35, 23.15], [7.291, 3.63, 22.489], [5.92, 9.988, 17.236], [9.47, 7.211, 14.304], [8.108, 5.667, 19.2], [9.854, 2.368, 14.358], [8.658, 2.135, 22.367], [6.212, 4.64, 19.627], [9.978, 0.685, 22.978], [1.306, 10.188, 15.132], [3.042, 0.543, 15.065], [6.1, 0.45, 21.524], [1.398, 5.868, 18.482], [3.691, 2.868, 18.299], [2.149, 7.683, 22.886], [0.96, 0.553, 21.457], [7.046, 5.259, 17.286], [0.566, 7.16, 21.679], [5.071, 9.104, 21.257], [-0.412, 2.192, 20.915], [9.764, 5.416, 20.932], [0.108, 9.129, 21.793], [5.484, 0.477, 19.531], [0.634, 4.247, 14.954], [9.189, 4.781, 15.797], [3.305, 1.353, 13.198], [1.993, 7.522, 17.155], [4.147, 8.405, 18.654], [3.505, 5.681, 18.05], [7.783, 6.542, 15.503], [3.133, 3.944, 13.1], [6.898, 8.769, 14.994], [4.881, 3.3, 14.311], [9.159, 8.384, 18.344], [9.482, 7.497, 12.612], [0.311, 8.327, 15.682], [4.182, 9.438, 14.906], [8.111, 2.195, 14.081], [0.06, 1.127, 15.485], [1.341, 4.4, 17.014], [0.817, 1.145, 19.222], [8.673, 3.585, 18.687], [1.631, 2.124, 15.807]]}, "notes_on_the_results": {"known_limit": "Where our DFT code holds a lanthanide's 4f shell in the core, it uses pslibrary's PAW files with an added f projector. That projector was set by agreement with VASP, so a repeat in VASP isn't wholly independent. "}, "run_times": ["melt and quench of 2 cells with the learned potential PET-MAD, 64 runs (164 atoms): 2,225 to 6,183 s each on 4 vCPUs (AMD EPYC, Intel Xeon).", "r²SCAN relaxation in our DFT code, 128 runs (164 atoms): 113 to 864 s each on 16 vCPUs (AMD EPYC, Intel Xeon).", "HSE06 single point in our DFT code, 4 runs (164 atoms): 510 to 821 s each on 16 vCPUs (AMD EPYC, Intel Xeon)."]}